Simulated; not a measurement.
{"formula": "BaS", "space_group": "Fm-3m", "property": "point defect", "of": {"defect": "P on S's site"}, "method": {"name": "HSE06 supercell at one k-point, with the atoms held where r²SCAN+rVV10 left them after a search in PBEsol, and corrected for its size", "program": "VASP 6.6.1, with our DFT code for the band gap and the permittivities, and pydefect 0.10.1 for the correction"}, "notes": ["Charges from +3 to −1 were calculated, in a supercell of 54 atoms whose images lie 13.6 Å apart. There, at one mean-value k-point, away from Γ, VASP relaxed 18 defect structures with PBEsol, and then, with r²SCAN+rVV10, the best at each charge that the defect held. A relaxation stops, often at its first step in the second functional, once it is predicted to gain under 4 meV more in the first or 8 meV in the second, and that gain is counted. One that runs out of steps may have up to 50 meV left. The size correction (after Kumagai and Oba) uses a static permittivity of 12.7.", "The remaining notes are on the crystal's structure and ground state.", "The gap in r²SCAN+rVV10 is typically 20 to 30% too narrow, by our tests."], "caution": "Some of these results are doubtful; see the notes after them.", "structure": {"cell": {"a": 6.392}, "sites": [["Ba", "4a", 0, 0, 0], ["S", "4b", 0.5, 0.5, 0.5]], "relaxed_in": "r²SCAN+rVV10", "starting_structure": "a measured one from the Crystallography Open Database"}, "values": {"host_band_gap_eV": 3.12, "stable_charges": [3, 0, -1], "transition_levels": [{"charges": "+3/0", "above_valence_band_eV": 0.93, "below_conduction_band_eV": 2.19}, {"charges": "0/-1", "above_valence_band_eV": 1.67, "below_conduction_band_eV": 1.44}]}, "ground_state": {"method": "r²SCAN+rVV10", "program": "our DFT code", "energy_above_hull_meV_per_atom": 0, "magnetic_order": "none"}, "notes_on_the_results": {"notes": ["VASP then ran HSE06 on five of the defect's structures and on the perfect cell, with the atoms held. Those are the states that were stable in r²SCAN or might become so, and the hybrid hasn't tested any other charge. The valence-band top is the perfect cell's highest level, moved by r²SCAN's step from its k-point to the true top, and the gap of 3.1 eV is HSE06's by our DFT code.", "As the Fermi level rises through the gap, the defect's charge goes from +3 to 0, then −1. (+3/0) lies 0.93 eV above the valence-band top and 2.19 eV below the conduction-band bottom. It takes more than one electron at once (negative U), and there the charge +2 lies 1.03 eV higher and +1 lies 0.22 eV higher. (0/−1) lies 1.67 eV above the valence-band top and 1.44 eV below the conduction-band bottom.", "Counting from the valence-band top, the study from r²SCAN+rVV10's energies, in the same gap, has (+3/0) at 0.79 eV; (0/−1) at 1.69 eV.", "At a charge of −1, it has 6 Ba at 3.16 Å, where S had 6 Ba at 3.20 Å. At a charge of 0, with one unpaired electron and 75% of the atoms' spin on one P, it has 6 Ba at 3.21 to 3.25 Å, where S had 6 Ba at 3.20 Å. At a charge of +3, it has 2 S at 2.16 Å and 3 Ba at 2.96 to 3.17 Å, where S had 6 Ba at 3.20 Å (of which 3 Ba are now 5.08 to 5.53 Å away), and lies 2.6 Å off the site, and one Ba atom has moved 0.8 Å away from the defect's site.", "At a charge of +3 it has moved so far that it is really an interstitial beside a vacancy. Only the nearest neighbours are listed, so longer bonds may be left out.", "HSE06 often makes so wide a gap too narrow, by a few tenths of an eV or, in the widest, by over 2 eV, so levels may lie further from one edge or both than is given, and one just inside the true gap may be missed."], "on_the_method": {"known_error": "Only two deep acceptors' levels were checked, which were 0.06 and 0.13 eV deeper than measured."}}, "run_times": {"this_property": ["Our DFT code, r²SCAN single point, 2 runs (2 atoms): 4 s (5×5×5 k-mesh) and 4 s (8×8×8 k-mesh) on 4 vCPUs (AMD EPYC).", "Our DFT code, r²SCAN single point with band energies, 3 runs (2 atoms, 5×5×5 k-mesh): from 3 s (bands at 6 k-points) to 5 s (bands at 47 k-points) on 4 vCPUs (AMD EPYC), summing to 12 s.", "Our DFT code, HSE06 single point with band energies (2 atoms, 5×5×5 k-mesh, bands at 2 k-points): 10 s on 16 vCPUs (Intel Xeon).", "Our DFT code, r²SCAN single point with band energies (2 atoms, 7×7×7 k-mesh, bands at 4 k-points): 4 s on 4 vCPUs (Intel Xeon).", "Our DFT code, r²SCAN DFPT Γ-point phonons, permittivity and Born charges with their ground state (2 atoms, 6×6×6 k-mesh, further k-points of its own for the field's response): 11 s on 4 vCPUs (Intel Xeon).", "pydefect, finite-size charge corrections, 24 runs: 1 to 2 s each on 4 vCPUs, summing to 45 s.", "Its runs, timed or not, include those on the perfect crystal, and the semilocal search for the defect's structures."]}}